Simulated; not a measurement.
{"material": "amorphous SiO₂/largely crystalline HfO₂ with an oxide layer of 50% Ce and 50% Sc", "family": "dipole layers between amorphous silica and largely crystalline hafnia", "design": {"dopant": "Sc", "codopant": "Ce", "share": 50}, "added_cations_1e14_per_cm2": {"Ce": 3.63, "Sc": 3.63}, "method": "Learned potentials made this structure. NEP89 quenched the two films, and PET-MAD relaxed them, and then, with every mass set to 25 u, melted the middle of the stack at 5000 K, held it at 3200 K for 4.5 ps, cooled it to 1400 K in 9 ps and then to 100 K, and relaxed it. r²SCAN at 500 eV (PAW, Γ point, dipole correction) then relaxed it for up to 12 steps, towards 0.12 eV/Å. Atoms tagged 0 stayed where the potentials put them, and those tagged 2 moved as one body. The undoped stacks' and crystalline oxides' values were calculated beforehand in the DFT code, with the same PAW files. A threshold shift is the vacuum step of a blank, which is the same stack with a layer of HfO₂, less this stack's.", "check_against_measurements": "This method missed its check: for six elements, differences between mean shifts were 0.32 V off, where 0.25 was allowed and predicting no change gives 0.44. That supports a large change's direction, and not its size. The other quantities are unchecked. No measured shift was compared for Ce. Measured with Sc alone, in other stacks: −0.05 V for a whole film of its oxide, with fixed charge taken out (Adachi et al., ECS Transactions 11(4), 157, 2007).", "limits": "There is no silicon channel, gate metal or fixed charge, and the layer was put at the interface by hand. The potentials have no explicit long-range electrostatics. PET-MAD's energies favour large dipoles more than r²SCAN's do, so it probably exaggerates differences between layers. The slab's free faces can set its gap. The melt's height is fixed by an assumed volume for each oxide, which the added thickness mostly repeats.", "note": "This is one small glass. Its step scatters from glass to glass by 0.6 to 1.2 V, depending on the layer, so only the mean of many is a prediction. A state's shares are as the DFT code divides it among the atoms, and another division would give other shares.", "zero_of_the_shifts": "The blank only adds HfO₂ to HfO₂, which should shift nothing, yet its vacuum step lies 0.26 ± 0.05 V from that of the stack with no layer, for an unknown cause. So the zero of these shifts is unsure by about that much, and those from the blank were mostly more negative than the measured ones.", "threshold_shift_of_all_cells_V": {"mean": -0.417, "standard_error": 0.062, "cells": 126, "mean_from_the_stack_with_no_layer": -0.152}, "r2SCAN": {"vacuum_step_hafnia_less_silica_eV": -1.764, "slab_gap_eV": 1.197, "highest_filled_state_shares": {"Si": 0.0, "O": 0.95, "Hf": 0.04, "Ce": 0.0, "Sc": 0.0}, "lowest_empty_state_shares": {"Si": 0.0, "O": 0.03, "Hf": 0.0, "Ce": 0.96, "Sc": 0.0}, "threshold_shift_V": -0.541, "largest_force_left_eV_per_angstrom": 0.089, "dopants": {"Ce": {"effective_coordination_number": 5.89, "oxygen_bond_angstrom": 2.308, "share_of_its_oxygens_on_Si": 0.58, "share_of_its_oxygens_on_Hf": 0.5}, "Sc": {"effective_coordination_number": 5.13, "oxygen_bond_angstrom": 2.076, "share_of_its_oxygens_on_Si": 0.78, "share_of_its_oxygens_on_Hf": 0.17}}, "Si_O_Si_bridges": 37, "oxygens_on_one_Si": 22, "O_O_bonds": 0}, "structure_from_the_learned_potentials": {"cell_angstrom": [10.5, 10.5, 29.0], "elements": "Si O Si Si Si O O Si O O Si O O O O O Si O Si O O O O Si O Si Si O O O O Si O O O Si Si Si O O O Si Si Si Si O Si O O O O O O Si O O Si O O O O O O O O O Si O O Si O O Hf Hf O O O O Hf O Hf O O O O O O O Hf O O O O Hf Hf O O O Hf Hf O O Hf Hf O O O Hf O O O O O O O Hf Hf O Hf O O O O O O O O Hf O Hf O Hf Hf O O Hf O Hf O Hf O Hf Hf O Ce Ce O Sc O Sc O O O Ce Sc O O Ce Sc O O O O O O O", "tags": "0001010000011000011101010110001101000011101101101010110000110100111010112122212111221112112122221221222122112211222122111122111212112112212211111111111111111111111111", "positions_angstrom": [[4.517, 4.554, 6.183], [3.075, 4.313, 6.877], [4.161, 9.939, 6.2], [9.745, 9.855, 15.342], [8.043, 7.101, 6.266], [1.896, 2.534, 11.549], [4.951, 3.144, 5.527], [3.866, 0.668, 8.681], [1.1, 3.578, 8.543], [8.564, 9.489, 8.632], [5.426, 1.963, 6.544], [0.349, 8.375, 10.145], [9.34, 2.758, 12.97], [9.339, 2.092, 8.272], [1.422, 2.11, 6.436], [8.844, 5.83, 5.67], [1.598, 0.598, 7.017], [10.295, 9.291, 13.868], [5.218, 7.248, 13.322], [6.346, 8.409, 13.288], [9.036, 8.365, 6.328], [4.691, 6.873, 11.865], [6.899, 2.22, 7.109], [7.57, 5.42, 13.718], [2.257, 0.732, 8.495], [4.039, 6.283, 10.531], [9.385, 9.232, 10.12], [7.51, 6.721, 7.764], [4.508, 1.939, 7.898], [8.569, 0.456, 6.375], [5.935, 5.823, 13.808], [1.643, 8.153, 11.125], [5.689, 4.797, 7.29], [6.267, 2.03, 13.794], [2.621, 10.382, 5.981], [6.006, 6.187, 8.062], [9.541, 4.578, 6.385], [8.461, 1.982, 6.89], [2.795, 7.344, 10.257], [5.333, 6.148, 9.542], [8.487, 8.48, 11.209], [9.264, 9.726, 7.165], [2.916, 3.752, 11.882], [1.25, 5.797, 13.296], [1.624, 3.633, 6.99], [2.038, 9.581, 11.865], [1.698, 4.913, 16.135], [5.227, 0.574, 5.729], [8.156, 0.182, 13.224], [0.638, 4.596, 6.126], [3.956, 7.667, 14.225], [5.017, 7.252, 7.342], [1.592, 5.47, 17.697], [5.526, 1.153, 16.437], [9.304, 4.631, 8.019], [4.519, 5.859, 5.192], [5.155, 7.275, 5.715], [0.322, 10.137, 7.209], [1.434, 7.241, 12.543], [0.459, 9.611, 16.37], [6.736, 7.377, 5.331], [0.006, 5.077, 12.575], [4.384, 8.617, 5.294], [4.37, 9.854, 7.84], [9.833, 0.208, 10.697], [9.673, 3.658, 10.47], [9.364, 4.079, 12.007], [8.979, 3.137, 5.868], [1.255, 5.947, 14.929], [10.008, 3.449, 8.904], [3.403, 4.776, 10.7], [2.509, 4.783, 13.094], [3.662, 2.967, 22.287], [1.865, 6.667, 19.616], [8.905, 1.556, 21.802], [3.664, 1.595, 23.762], [1.914, 4.085, 21.985], [3.62, 2.74, 20.168], [0.163, 2.97, 22.283], [8.905, 2.694, 18.198], [5.378, 1.339, 19.732], [5.283, 8.106, 18.032], [5.41, 1.556, 21.801], [3.66, 6.855, 23.733], [4.213, 0.662, 10.236], [0.181, 7.965, 20.13], [1.932, 8.121, 18.204], [1.917, 9.342, 21.973], [5.437, 6.686, 19.558], [8.842, 5.166, 18.076], [7.162, 4.415, 23.806], [4.196, 10.335, 13.264], [3.659, 4.413, 23.808], [0.165, 8.225, 22.254], [5.41, 5.563, 23.371], [8.91, 4.082, 21.991], [3.279, 4.426, 16.13], [3.668, 9.651, 23.792], [8.915, 0.3, 23.379], [2.785, 9.287, 14.152], [5.41, 4.083, 21.996], [0.164, 4.415, 23.8], [7.165, 8.222, 22.258], [3.76, 4.054, 18.271], [0.161, 6.855, 23.725], [5.408, 6.81, 21.779], [5.334, 2.82, 18.364], [8.882, 6.574, 19.633], [5.419, 9.34, 21.976], [1.914, 6.815, 21.775], [1.893, 0.208, 18.096], [5.18, 0.33, 17.83], [7.159, 1.597, 23.763], [0.166, 9.652, 23.792], [0.164, 1.596, 23.753], [8.878, 1.291, 19.652], [3.666, 8.222, 22.255], [7.159, 6.855, 23.734], [7.155, 3.98, 18.49], [3.685, 7.972, 20.071], [7.132, 5.401, 19.926], [9.084, 7.94, 18.143], [8.906, 6.811, 21.776], [7.169, 9.652, 23.797], [7.174, 2.713, 20.147], [0.197, 5.44, 19.811], [0.189, 2.745, 20.09], [1.914, 5.563, 23.364], [4.174, 1.89, 15.86], [7.159, 2.969, 22.289], [9.029, 0.012, 18.012], [0.182, 9.29, 18.448], [8.912, 5.563, 23.366], [6.726, 2.28, 16.376], [7.151, 7.901, 20.002], [5.417, 0.301, 23.38], [1.918, 1.558, 21.8], [0.034, 3.975, 18.356], [8.914, 9.34, 21.974], [1.918, 0.301, 23.378], [7.093, 0.214, 19.631], [1.932, 1.451, 19.737], [3.604, 9.304, 18.277], [3.561, 5.479, 19.635], [1.747, 1.236, 16.136], [5.064, 3.537, 14.538], [3.676, 0.156, 19.84], [3.227, 0.943, 11.857], [1.815, 0.748, 14.059], [8.09, 2.223, 14.702], [9.77, 1.022, 15.19], [5.518, 5.254, 17.987], [3.121, 9.792, 16.035], [7.305, 9.236, 17.77], [8.424, 8.456, 13.187], [0.63, 3.67, 16.217], [0.164, 0.211, 19.928], [10.306, 0.766, 12.636], [6.179, 10.445, 13.655], [2.007, 2.797, 18.175], [8.367, 9.115, 15.661], [4.131, 2.895, 12.584], [8.493, 6.666, 13.994], [6.102, 10.387, 15.613], [7.521, 4.18, 14.761], [7.928, 4.812, 12.222]]}, "structure_after_r2SCAN": {"cell_angstrom": [10.5, 10.5, 29.0], "elements": "Si O Si Si Si O O Si O O Si O O O O O Si O Si O O O O Si O Si Si O O O O Si O O O Si Si Si O O O Si Si Si Si O Si O O O O O O Si O O Si O O O O O O O O O Si O O Si O O Hf Hf O O O O Hf O Hf O O O O O O O Hf O O O O Hf Hf O O O Hf Hf O O Hf Hf O O O Hf O O O O O O O Hf Hf O Hf O O O O O O O O Hf O Hf O Hf Hf O O Hf O Hf O Hf O Hf Hf O Ce Ce O Sc O Sc O O O Ce Sc O O Ce Sc O O O O O O O", "tags": "0001010000011000011101010110001101000011101101101010110000110100111010112122212111221112112122221221222122112211222122111122111212112112212211111111111111111111111111", "positions_angstrom": [[4.517, 4.554, 6.183], [3.075, 4.313, 6.877], [4.161, 9.939, 6.2], [9.802, 9.986, 15.059], [8.043, 7.101, 6.266], [1.828, 2.601, 11.37], [4.951, 3.144, 5.527], [3.866, 0.668, 8.681], [1.1, 3.578, 8.543], [8.564, 9.489, 8.632], [5.426, 1.963, 6.544], [0.367, 8.364, 9.97], [9.402, 2.928, 12.94], [9.339, 2.092, 8.272], [1.422, 2.11, 6.436], [8.844, 5.83, 5.67], [1.598, 0.598, 7.017], [10.358, 9.42, 13.589], [5.203, 7.333, 13.198], [6.342, 8.476, 13.066], [9.036, 8.365, 6.328], [4.57, 6.867, 11.811], [6.899, 2.22, 7.109], [7.562, 5.506, 13.647], [2.257, 0.732, 8.495], [4.022, 6.333, 10.411], [9.43, 9.227, 10.042], [7.51, 6.721, 7.764], [4.508, 1.939, 7.898], [8.569, 0.456, 6.375], [5.94, 5.931, 13.713], [1.689, 8.227, 10.906], [5.689, 4.797, 7.29], [6.286, 2.134, 13.448], [2.621, 10.382, 5.981], [6.006, 6.187, 8.062], [9.541, 4.578, 6.385], [8.461, 1.982, 6.89], [2.842, 7.428, 10.048], [5.393, 6.166, 9.554], [8.576, 8.522, 11.182], [9.264, 9.726, 7.165], [2.857, 3.812, 11.675], [1.266, 5.923, 13.08], [1.624, 3.633, 6.99], [2.045, 9.661, 11.62], [1.75, 5.031, 15.822], [5.227, 0.574, 5.729], [8.181, 0.341, 13.004], [0.638, 4.596, 6.126], [3.964, 7.762, 14.125], [5.017, 7.252, 7.342], [1.714, 5.555, 17.391], [5.473, 1.172, 16.044], [9.304, 4.631, 8.019], [4.519, 5.859, 5.192], [5.155, 7.275, 5.715], [0.322, 10.137, 7.209], [1.539, 7.356, 12.354], [0.51, 9.677, 16.05], [6.736, 7.377, 5.331], [-0.026, 5.292, 12.366], [4.384, 8.617, 5.294], [4.37, 9.854, 7.84], [9.914, 0.228, 10.51], [9.643, 3.639, 10.457], [9.354, 4.207, 11.94], [8.979, 3.137, 5.868], [1.306, 6.143, 14.698], [10.008, 3.449, 8.904], [3.331, 4.847, 10.509], [2.44, 4.817, 12.902], [3.635, 3.182, 21.896], [1.854, 6.827, 19.264], [8.879, 1.772, 21.41], [3.638, 1.81, 23.37], [1.888, 4.3, 21.594], [3.587, 2.952, 19.773], [0.137, 3.186, 21.891], [8.872, 2.865, 17.786], [5.359, 1.527, 19.346], [5.268, 8.262, 17.659], [5.384, 1.772, 21.41], [3.633, 7.07, 23.341], [4.267, 0.672, 10.216], [0.155, 8.138, 19.758], [1.91, 8.25, 17.848], [1.89, 9.557, 21.582], [5.406, 6.865, 19.191], [8.817, 5.342, 17.702], [7.136, 4.631, 23.414], [4.167, 10.341, 13.052], [3.632, 4.628, 23.416], [0.139, 8.44, 21.862], [5.384, 5.778, 22.98], [8.884, 4.297, 21.599], [3.298, 4.476, 15.764], [3.642, 9.866, 23.4], [8.889, 0.516, 22.988], [2.727, 9.307, 13.911], [5.384, 4.298, 21.604], [0.138, 4.631, 23.409], [7.139, 8.437, 21.866], [3.721, 4.22, 17.99], [0.135, 7.07, 23.334], [5.381, 7.025, 21.388], [5.307, 2.984, 17.965], [8.866, 6.753, 19.257], [5.393, 9.555, 21.585], [1.888, 7.03, 21.384], [1.864, 0.334, 17.758], [5.161, 0.441, 17.472], [7.133, 1.812, 23.371], [0.14, 9.868, 23.4], [0.138, 1.811, 23.361], [8.863, 1.479, 19.264], [3.64, 8.438, 21.864], [7.133, 7.071, 23.342], [7.119, 4.176, 18.115], [3.669, 8.174, 19.69], [7.107, 5.599, 19.542], [9.065, 8.102, 17.771], [8.88, 7.027, 21.384], [7.142, 9.867, 23.405], [7.154, 2.908, 19.751], [0.174, 5.622, 19.408], [0.16, 2.936, 19.682], [1.887, 5.778, 22.972], [4.138, 1.931, 15.473], [7.133, 3.184, 21.897], [9.03, 0.177, 17.643], [0.161, 9.442, 18.11], [8.886, 5.778, 22.975], [6.66, 2.298, 16.022], [7.129, 8.107, 19.596], [5.391, 0.516, 22.989], [1.892, 1.774, 21.408], [-0.009, 4.147, 17.977], [8.888, 9.555, 21.583], [1.891, 0.516, 22.986], [7.072, 0.406, 19.235], [1.906, 1.604, 19.364], [3.574, 9.447, 17.934], [3.563, 5.669, 19.341], [1.778, 1.39, 15.811], [5.087, 3.614, 14.275], [3.659, 0.355, 19.475], [3.161, 1.004, 11.741], [1.834, 0.844, 13.736], [8.084, 2.246, 14.468], [9.837, 1.142, 14.947], [5.463, 5.421, 17.633], [3.107, 9.917, 15.749], [7.271, 9.393, 17.45], [8.436, 8.518, 13.143], [0.623, 3.847, 15.87], [0.141, 0.394, 19.576], [10.309, 0.913, 12.388], [6.156, 10.554, 13.242], [2.004, 2.896, 17.77], [8.406, 9.258, 15.297], [4.088, 2.977, 12.367], [8.506, 6.722, 13.948], [6.073, 10.431, 15.214], [7.472, 4.24, 14.653], [7.899, 4.902, 12.142]]}, "run_times": ["melt and quench of 2 cells with the learned potential PET-MAD, 64 runs (166 atoms): 2,159 to 4,455 s each on 4 vCPUs (AMD EPYC, Intel Xeon).", "r²SCAN relaxation, 127 runs (166 atoms): 387 to 5,953 s each on 16 vCPUs (AMD EPYC, Intel Xeon).", "HSE06 single point, 4 runs (166 atoms): 468 to 1,099 s each on 16 vCPUs (AMD EPYC, Intel Xeon)."]}